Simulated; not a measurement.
{"formula": "BiScS3", "space_group": "R3c", "property": "large polarons", "method": {"name": "r²SCAN, by Fröhlich's model and Feynman's solution of it, from the band masses, the Born charges and the vibrations at Γ", "program": "dft", "known_error": "In our tests on six simple semiconductors and halides, the electrons' coupling lay within 20% of the value that follows from measurements in five (listed by Devreese, arXiv:cond-mat/0004497) and was half of it in CuCl (whose measured phonon we took from memory), and holes, edges of d or f bands and compounds of Pb, Bi or Po weren't tested."}, "notes": ["Spin–orbit coupling is left out. Where an edge is made of the levels of Bi, other than s levels, it can change that carrier's mass severalfold, and the other values change with the mass.", "Masses are in electron masses, at the polar phonons' energy from each band edge, and α is the Fröhlich coupling. The model leaves out short-range forces, which can trap a carrier whatever its α.", "Here k is in the reciprocal vectors of the cell that is given.", "The remaining notes are on the crystal's structure and ground state.", "Without spin–orbit coupling, the gap in r²SCAN of a compound of Pb, Bi or Po can be far wider than the real one, as it is in PbTe and Bi₂Te₃.", "With spin–orbit coupling a gap in r²SCAN is usually too narrow, so it needn't be nearer the real one than the gap without."], "structure": {"cell": {"a": 6.83, "c": 17.834}, "sites": [["Bi", "6a", 0, 0, 0], ["Sc", "6a", 0, 0, 0.1996], ["S", "18b", 0.0614, 0.3481, 0.2727]], "relaxed_in": "r²SCAN", "starting_structure": "a calculated one, made by putting other elements into a structure from the Materials Project or the Crystallography Open Database and relaxing it with the learned potential PET-OMat"}, "values": {"electron_frohlich_coupling": 1.98, "electron_polaron_binding_meV": 66, "electron_polaron_mass_m_e": null, "hole_frohlich_coupling": 1.88, "hole_polaron_binding_meV": 63, "hole_polaron_mass_m_e": 1.5, "mean_longitudinal_polar_phonon_meV": 33}, "ground_state": {"method": "r²SCAN", "program": "dft", "energy_above_hull_meV_per_atom": 38, "magnetic_order": "none"}, "notes_on_the_results": {"notes": ["ε∞ is 9.25 and ε₀ is 39.5, and 1/ε∞ − 1/ε₀, as a mean over directions, is 0.0828. The longitudinal polar modes that screen most lie between 14 and 44 meV. One mean stands for them only roughly.", "Electrons, at a point near k = (0.17, 0, 0.17): the conductivity mass is 1.0, and α uses ⟨√m⟩² = 1.3. Summed over the polar modes, α is 1.98, and with a mean phonon of 33 meV the length √(ħ/2mω) is 9.6 Å. The polaron is bound by 66.0 meV, and its mass is 1.9. With the band's anisotropy, the coupling adds to the polaron's mass, to first order, as α = 3.15 would in a round band. By direction and band, the masses run from about 0.32 to 8.1 or more, so one mass stands for them only roughly. The band is no ellipsoid, and by a rough estimate its warping could change the polaron's mass by over a fifth. So the polaron's mass counts as no value.", "Holes, at a point near k = (0.14, 0.14, 0): the conductivity mass is 0.99, and α uses ⟨√m⟩² = 1.2. Summed over the polar modes, α is 1.88, and with a mean phonon of 33 meV the length √(ħ/2mω) is 10.0 Å. The polaron is bound by 63.3 meV, and its mass is 1.5. With the band's anisotropy, the coupling adds to the polaron's mass, to first order, as α = 2.32 would in a round band. By direction and band, the masses run from about 0.50 to 4.0 or more, so one mass stands for them only roughly.", "Each band within 0.12 eV of an edge is calculated out to 0.4 Å⁻¹ from it, and interpolated smoothly between the calculated directions. The conductivity mass is from the carriers' mean squared speed in those bands, by Boltzmann's weights. Their kT is set to two fifths of the phonons' energy, so that a parabolic band's current would be carried at that energy.", "For the coupling and the range of masses, a band is taken as a parabola in each direction, which understates α and the polaron's mass where it flattens further out. Where it doesn't reach the phonons' energy, the parabola is fitted where it comes nearest to that, and is rough. In the coupling, a split-off band counts by its Boltzmann factor at 300 K, or is left out if it's over 0.04 eV away and flat in some direction. A polaron's mass is the conductivity mass times the factor that Feynman's whole solution gives for the ellipsoid that best fits its band."]}, "run_times": {"this_property": ["r²SCAN DFPT Γ-point phonons, permittivity and Born charges with their ground state (10 atoms, 4×4×4 k-mesh, further k-points of its own for the field's response): 31 s on 16 vCPUs (AMD EPYC).", "r²SCAN single point with band energies, 2 runs (10 atoms, 50 k-points, bands at 197 k-points): 18 s each on 16 vCPUs (AMD EPYC).", "r²SCAN single point with band energies, 2 runs (10 atoms, 50 k-points, bands at 1 k-point): 7 to 8 s each on 4 vCPUs (AMD EPYC).", "r²SCAN single point with band energies (10 atoms, 50 k-points, bands at 197 k-points): 48 s on 4 vCPUs (Intel Xeon).", "Together these used 22 vCPU-minutes."]}}